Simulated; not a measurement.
{"formula": "Mn2FeRh9", "space_group": "P4/mmm", "property": "Bader charges", "method": {"name": "r²SCAN, with Bader's analysis of the density", "program": "our DFT code", "known_error": "In our tests on over 100 crystals, our DFT code's and VASP's mean charges of an element differed by 0.01 e in the median, and by about 0.3 e at most, in perchlorates, where our DFT code's match a calculation with all the electrons."}, "notes": ["Sites are numbered by element in the order of the structure's list, and are given only where an element's atoms differ by 0.05 e or more.", "A Bader charge is not an oxidation state: in a salt it's usually smaller, and in an alloy it also counts how the atoms share the space.", "Our own script averages the atoms' charges, and gives any maximum of the density on a bond between two like atoms of a non-metal or metalloid to those atoms.", "Electrons between the atoms, as in an electride, count as an atom's unless the density has a maximum there.", "The remaining notes are on the crystal's structure and ground state.", "r²SCAN puts the magnetic metals Cr, Fe and Co too low in energy beside many of their compounds, so one that has been made can seem unstable, most of all where that element is among its competing phases.", "r²SCAN can give a metal moments that are too large, or that the real one lacks, and can choose the wrong order."], "structure": {"cell": {"a": 3.786, "c": 11.412}, "sites": [["Mn", "2g", 0, 0, 0.3325], ["Fe", "1a", 0, 0, 0], ["Rh", "1c", 0.5, 0.5, 0], ["Rh", "2e", 0, 0.5, 0.5], ["Rh", "2h", 0.5, 0.5, 0.3325], ["Rh", "4i", 0, 0.5, 0.1641]], "relaxed_in": "r²SCAN", "starting_structure": "a calculated one from the Alexandria database"}, "values": {"mean_charges_e": {"Mn": 0.92, "Fe": 0.79, "Rh": -0.29}, "charges_of_unlike_sites_e": {"Rh1": -0.24, "Rh2": -0.31, "Rh3": -0.32, "Rh4": -0.28}, "mean_basin_volumes_Å3": {"Mn": 9.8, "Fe": 9.8, "Rh": 14.9}}, "ground_state": {"method": "r²SCAN", "program": "our DFT code", "energy_above_hull_meV_per_atom": 20, "magnetic_order": "antiferromagnetic"}, "run_times": {"this_property": ["Our DFT code, r²SCAN single point with Bader charges (24 atoms, 324 k-points, spin-polarised): 62 s on 16 vCPUs (AMD EPYC)."]}}